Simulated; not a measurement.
{"formula": "Co3Ir", "space_group": "Cmmm", "property": "band gap", "method": {"name": "HSE06, without phonons or spin–orbit coupling", "program": "dft", "known_error": "In our tests HSE06 closed several narrow gaps, of up to 0.3 eV, and an optical one of 0.75 eV. A zero can also be false where the real crystal has a lower symmetry."}, "notes": ["The remaining notes are on the crystal's structure and ground state.", "r²SCAN puts the magnetic metals Cr, Fe and Co too low in energy beside many of their compounds, so one that has been made can seem unstable, most of all where that element is among its competing phases.", "The magnetic orders were compared without spin–orbit coupling, which is strong on Ir, and can change which is lowest.", "r²SCAN can give a metal moments that are too large, or that the real one lacks, and can choose the wrong order."], "caution": "The crystal's structure or ground state is in some doubt; see the notes after the results.", "structure": {"cell": {"a": 5.147, "b": 7.13, "c": 2.63}, "sites": [["Co", "2a", 0, 0, 0], ["Co", "4f", 0.25, 0.25, 0.5], ["Ir", "2b", 0.5, 0, 0]], "relaxed_in": "r²SCAN", "starting_structure": "a calculated one from the Alexandria database"}, "values": {"band_gap_eV": 0.0}, "ground_state": {"method": "r²SCAN", "program": "dft", "energy_above_hull_meV_per_atom": 39, "band_gap_eV": 0.0, "band_gap_with_spin_orbit_eV": 0.0, "magnetic_order": "ferromagnetic"}, "notes_on_the_results": {"notes": ["Neither spin has a gap at the Fermi level in HSE06.", "The remaining notes are on the crystal's structure and ground state.", "Another structure of this formula, one built by analogy with a form of Mn₃Ir, in space group P6_3/mmc, lies 23 meV per atom below the crystal."]}, "run_times": {"this_property": ["HSE06 single point with band energies (4 atoms, 324 k-points, bands at 12 k-points, spin-polarised): 21 s on 16 vCPUs (AMD EPYC).", "HSE06 single point (4 atoms, 324 k-points, spin-polarised): 16 s on 16 vCPUs (AMD EPYC).", "Together these used 9.9 vCPU-minutes."]}}